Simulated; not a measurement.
{"formula": "BiInWO6", "space_group": "P-31c", "property": "Seebeck coefficient against doping and temperature", "of": {"carriers": "electrons"}, "method": {"name": "Boltzmann equation at a constant relaxation time, on HSE06's bands with spin–orbit coupling, as our own script fitted them to its levels and r²SCAN's", "program": "The DFT code and BoltzTraP2 26.3.1", "known_error": "In our only tests with gaps over 1 eV in r²SCAN, on three oxides and TiCoSb, whose gaps reach 2.2 eV, it fell short of all 14 measured coefficients, typically by a third. Our checks add no k-points between the lines that a note describes, so a value can occasionally be off by several times what they show, above all where many bands cross near an edge, as in a supercell."}, "notes": ["Each mass is that of one parabolic band with as many electrons and the same conductivity or Seebeck coefficient.", "The values without an axis are for grains of all orientations side by side.", "While one sign of carrier conducts, the coefficient depends on how the relaxation time changes with energy, and not on its length. The second set of values has scattering in proportion to the density of states, which in doped crystals missed measurements by more, nearly always falling short, and sometimes had the wrong sign.", "The highest power factor is sought among the dopings of 10¹⁷ to 10²¹ per cm³ that give the coefficient the carriers' own sign, and leave the Fermi level within 0.5 eV of the gap.", "Doping only moves the Fermi level in the static crystal's bands, which is crude at 10²¹ per cm³. Phonon drag and polarons are left out, and whether the crystal can be so doped or so heated isn't calculated.", "The remaining notes are on the crystal's structure and ground state.", "The gap in r²SCAN is typically 20 to 30% too narrow, by our tests.", "With spin–orbit coupling a gap in r²SCAN is usually too narrow, so it needn't be nearer the real one than the gap without."], "values": {"net_doping_per_cm3": [1e+18, 1e+19, 1e+20, 1e+21], "seebeck_coefficient_microvolt_per_K": {"300 K": [-525, -329, -148, -40], "600 K": [-617, -420, -228, -75], "900 K": [-670, -471, -276, -102]}, "seebeck_coefficient_with_scattering_by_density_of_states_microvolt_per_K": {"300 K": [-476, -281, -106, -3], "600 K": [-561, -363, -173, -18], "900 K": [-610, -412, -217, -43]}, "seebeck_coefficient_by_axis_microvolt_per_K": {"a": {"300 K": [-525, -328, -148, -39], "600 K": [-617, -419, -227, -74], "900 K": [-669, -471, -276, -103]}, "c": {"300 K": [-525, -329, -149, -42], "600 K": [-619, -421, -230, -76], "900 K": [-670, -472, -277, -101]}}, "conductivity_over_relaxation_time_1e18_per_ohm_m_s": {"300 K": [0.047, 0.47, 4.5, 35], "600 K": [0.042, 0.42, 4.1, 31], "900 K": [0.036, 0.36, 3.5, 27]}, "conductivity_over_relaxation_time_by_axis_1e18_per_ohm_m_s": {"a": {"300 K": [0.049, 0.49, 4.7, 36], "600 K": [0.044, 0.44, 4.3, 33], "900 K": [0.038, 0.38, 3.7, 28]}, "c": {"300 K": [0.042, 0.42, 4.0, 32], "600 K": [0.038, 0.38, 3.7, 29], "900 K": [0.033, 0.33, 3.2, 25]}}, "fermi_level_above_the_conduction_band_bottom_eV": {"300 K": [-0.09, -0.03, 0.05, 0.24], "600 K": [-0.24, -0.12, 0.01, 0.22], "900 K": [-0.42, -0.24, -0.05, 0.19]}, "conductivity_mass_in_electron_masses": {"300 K": [0.6, 0.61, 0.63, 0.81], "600 K": [0.67, 0.67, 0.69, 0.9], "900 K": [0.78, 0.78, 0.8, 1.0]}, "seebeck_mass_in_electron_masses": {"300 K": [1.3, 1.3, 1.3, 1.3], "600 K": [1.3, 1.3, 1.3, 1.3], "900 K": [1.3, 1.3, 1.3, 1.2]}, "highest_power_factor_over_relaxation_time_1e10_W_per_m_K2_s": {"300 K": 9.9, "600 K": 25, "900 K": 36}, "doping_at_that_power_factor_per_cm3": {"300 K": 1e+20, "600 K": 3e+20, "900 K": 4e+20}, "seebeck_coefficient_at_that_power_factor_microvolt_per_K": {"300 K": -138, "600 K": -151, "900 K": -167}, "gap_of_these_bands_eV": 2.25}, "structure": {"cell": {"a": 5.405, "c": 9.709}, "sites": [["Bi", "2b", 0, 0, 0], ["In", "2c", "1/3", "2/3", 0.25], ["W", "2d", "2/3", "1/3", 0.25], ["O", "12i", 0.0318, 0.3796, 0.6382]], "relaxed_in": "r²SCAN", "starting_structure": "a calculated one from the Alexandria database"}, "ground_state": {"method": "r²SCAN", "program": "dft", "energy_above_hull_meV_per_atom": 86, "magnetic_order": "none"}, "notes_on_the_results": {"notes": ["The bands are r²SCAN's, corrected by a fit to HSE06's own levels at 36 k-points. Near the edges the fit misses a point that is left out of it by about 2 meV, on average.", "The bands have a gap of 2.25 eV, against a gap of 1.59 eV in r²SCAN with spin–orbit coupling.", "Within 0.3 eV of their bottom, the conduction bands have minima at M (3 valleys) and at Γ (one valley, 0.28 eV higher). Valleys with a barrier of under 15 meV between them count as one. Where two bands cross, the interpolation can make the crossing look like a valley.", "The sums count the calculated bands' states within 1.2 eV of the band edges, with BoltzTraP2's limit on the Fermi function's argument (fd._FD_XMAX) set to 60. For the second set, our script finds the mean squared velocity at each energy in bins of 0.005 meV, on up to eight randomly shifted k-meshes.", "BoltzTraP2 interpolated the bands from 266 k-points that symmetry leaves distinct, and misses further points near the edges by about 1 meV. The crystal's lattice planes lie up to 9.7 Å apart, so each k-point near a band edge was put on a line of 16 across the zone, at right angles to those planes. As a check, the sums were repeated with lines of half as many, and with a Fourier series that is smoother from one line to the next, each time with other random shifts. That changes the given tables of Seebeck coefficients and conductivities by 1% or less, with a coefficient's size taken as at least 86 μV/K and at most 500."]}, "run_times": {"this_property": ["r²SCAN+SOC single point with band energies, 4 runs (18 atoms, 48 k-points): from 10 s (bands at 9 k-points) to 60 s (bands at 93 k-points) on 16 vCPUs, summing to 92 s.", "Gaussian-process model of a hybrid's correction to the bands, 3 runs: 1 s each on 4 vCPUs (Intel Xeon), summing to 3 s.", "HSE06+SOC single point with band energies, 3 runs (18 atoms, 18 k-points, light settings): from 1.9 min to 5.8 min (both of those: bands at 9 k-points) on 16 vCPUs, summing to 10 min.", "r²SCAN+SOC single point with band energies, 2 runs (18 atoms, 48 k-points, bands at 89 k-points): 65 to 67 s each on 16 vCPUs (Intel Xeon).", "BoltzTraP2, band interpolation and Boltzmann transport, 3 runs (18 atoms, 6 bands): from 7 s (266 irreducible k-points) to 12 s (162 irreducible k-points) on 4 vCPUs (AMD EPYC), summing to 28 s.", "BoltzTraP2, band interpolation and search for valleys (18 atoms, 6 bands, 94 irreducible k-points): 3 s on 4 vCPUs (AMD EPYC).", "Together these used 3.8 vCPU-hours."]}}